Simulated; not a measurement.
{"formula": "La4Rh7Bi6", "space_group": "Im-3m", "property": "phonon-limited electrical resistivity", "method": {"name": "An attempt at harmonic phonons and their coupling to the electrons by linear response in PBEsol, with spin–orbit coupling, and then at the Boltzmann equation, whose result our own script scales to the converged plasma energy", "program": "dft"}, "notes": ["The second relaxation has no spin–orbit coupling.", "It's in PBEsol since we don't run r²SCAN's linear response with spin–orbit coupling."], "caution": "Some of these results are doubtful; see the notes after them.", "structure": {"cell": {"a": 9.157}, "sites": [["La", "8c", 0.25, 0.25, 0.25], ["Rh", "2a", 0, 0, 0], ["Rh", "12d", 0.25, 0, 0.5], ["Bi", "12e", 0.3199, 0, 0]], "relaxed_in": "r²SCAN", "starting_structure": "a calculated one from the Alexandria database"}, "values": {"resistivity_300K_microohm_cm": null}, "ground_state": {"method": "r²SCAN", "program": "dft", "energy_above_hull_meV_per_atom": 16, "magnetic_order": "none"}, "notes_on_the_results": {"notes": ["No value is given. Its Fermi surface has features that are too fine for the mesh. There were 2 runs, in which the phonons' mesh, the k-points and the Fermi surface's mesh stood for supercells of the following widths. At 16, 31 and 94 Å, the Fermi surface wasn't well resolved, and λ was 0.52. At 16, 31 and 125 Å, the same happened. No larger mesh was tried, by our limits on a calculation's memory and time.", "The run's numbers follow all the same. They may be far off.", "The DFT code relaxed the crystal again in PBEsol, where its volume is 3.3% smaller. Linear response gave its harmonic phonons and their coupling to the electrons, with spin–orbit coupling, on a mesh that stands for a supercell 16 Å wide. The electrons' smearing of 0.4 eV, with which the phonons were calculated, can hide a weak charge-density wave. For the sums over the Fermi surface, the phonons and their coupling were interpolated onto a much denser mesh.", "By the Boltzmann equation, phonons give a perfect crystal 128 μΩ cm at 300 K.", "Carriers, in PBEsol: a plasma energy of 2.17 eV, 0.67 states per eV per atom at the Fermi level, and a root mean square speed of 0.24 × 10⁶ m/s. The density of states is averaged over much less than 0.1 eV, and a mean over that range differs from it.", "Scattering: λ = 0.52, and λ_tr = 0.55 with each collision counted by how much it turns the current. Half of λ_tr comes from phonons under 9.8 meV. The lifetime, by Drude's formula, is 8.13 fs.", "In μΩ cm, the resistivity is 1207 λ_tr over the square of the plasma energy in eV, times 0.98 for how fully 300 K excites the phonons, and times 0.92 for the rest: the current favours the states that scatter least, and the bands change within kT of the Fermi level. With only the temperature and the phonons' excitation changed, as in Ziman's formula, it rises by 0.344% per K at 300 K, and falls to 26.5 μΩ cm at 77 K, where that formula errs high. Half of the resistivity at 77 K comes from phonons under 9.6 meV.", "The mean free path, weighted by the current, is 2.35 nm. That is so short that a real crystal's resistivity would begin to saturate, below this value. A square wire 8 nm wide along an edge of the cubic cell would have 159 μΩ cm, if its walls scatter every electron diffusely. Wires in other directions may differ: in our two tests on cubic metals, they gave up to 7% more in NiAl, and about twice as much in ReO₃.", "By Drude's formula, the resistivity is scaled from the plasma energy on the Fermi surface's mesh to the converged one. The mean free path isn't scaled, and its change with the mesh isn't given. With an eighth of the points on the mesh for the Fermi surface, the resistivity comes out within 1%, and the wire's differs by under 1%. The density of states on the mesh for the Fermi surface is 13% above the converged one, so λ is probably about as much too high. The figure that is given for the states at the Fermi level is the converged one, and not the mesh's. These numbers are from the run at 16, 31 and 125 Å."], "on_the_method": {"known_error": "In our tests on 16 heavy metals it gave 0.6 to 1.3 times the measured resistivities, and typically 0.85 times. Those runs had passed the checks that this one failed."}}, "run_times": {"this_property": ["PBEsol single point, 2 runs (17 atoms): 11 s (3×3×3 k-mesh) and 14 s (7×7×7 k-mesh) on 4 vCPUs (Intel Xeon).", "PBEsol relaxation (17 atoms, 5×5×5 k-mesh, 5 steps): 16 s on 4 vCPUs (Intel Xeon).", "PBEsol+SOC DFPT electron–phonon coupling with its ground state, Boltzmann resistivity and Eliashberg equations, 2 runs (17 atoms, 4×4×4 k-mesh, 2×2×2 q-mesh): 74 min (12×12×12 fine k- and q-mesh) and 85 min (16×16×16 fine k- and q-mesh) on 60 vCPUs (Intel Xeon).", "Together these used 159 vCPU-hours."]}}